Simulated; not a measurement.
{"formula": "NaB15", "space_group": "Imma", "property": "the band gap in LAK, TASK, mTASK or HLE17, semilocal stand-ins for a hybrid", "method": {"name": "a meta-GGA made for gaps, starting from the crystal as relaxed in r²SCAN", "program": "VASP 6.6.1", "settings": {"functional": "TASK"}, "run_in": "TASK", "in_general": "Each meta-GGA is self-consistent on the ground state's structure and magnetic order, without spin–orbit coupling. Against measured gaps, our mean signed errors for s–p semiconductors and for insulators over 4.5 eV were: TASK +0.1 and −0.5 eV, mTASK +0.4 and +0.5, LAK −0.2 and −2.4, HLE17 −0.3 and −1.7, and r²SCAN −0.6 and −2.5. All were low for oxides with empty d shells, and TASK averaged −0.7 in oxides and fluorides. VASP gives the levels, and our own scripts find the band edges. Any check in GPAW calls Libxc through a wrapper of our own for LAK and HLE17, and makes some of its PAW files afresh."}, "structure": {"cell": {"a": 5.837, "b": 10.263, "c": 8.425}, "sites": [["Na", "4e", 0, 0.25, 0.162], ["B", "4e", 0, 0.25, 0.7556], ["B", "8h", 0, 0.1025, 0.6513], ["B", "8h", 0, 0.1453, 0.8964], ["B", "8h", 0, 0.1648, 0.4523], ["B", "16j", 0.1605, 0.047, 0.3344], ["B", "16j", 0.2473, 0.0815, 0.5357]], "relaxed_in": "r²SCAN", "starting_structure": "a calculated one from the Materials Project"}, "values": {"band_gap_in_TASK_in_eV": 0, "excess_of_the_least_direct_gap_over_the_band_gap_in_TASK_in_eV": null}, "notes_on_the_results": {"notes": ["Band gap in TASK, by VASP, on the structure that r²SCAN gave: none, or under 0.05 eV, as the valence and conduction bands touch or nearly do. The valence bands' top is at a point near k = (0, 1, 0.06), and the conduction bands' bottom at a point near k = (0.03, 1, 0). The bands cross or nearly do, for instance at a point near k = (0.02, 1, 0.04). Here k is in the reciprocal axes of the conventional cell.", "Band gap in r²SCAN itself, by our DFT code in the ground state: none, as the valence and conduction bands overlap, by at least 0.03 eV. The valence bands' top is at a point near k = (0, 0.98, 0.11), and the conduction bands' bottom at a point near k = (0.07, 0.93, 0). The bands cross or nearly do, for instance at a point near k = (0, 0.97, 0.1)."]}, "run_times": {"this_calculation": ["VASP, TASK ground state and band-edge search (32 atoms, 96 k-points): 22 min on 16 vCPUs (Intel Xeon)."]}}